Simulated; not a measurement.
{"formula": "RaAmF5", "space_group": "C2/c", "property": "magnetic ground state among collinear orders", "method": {"name": "r²SCAN", "program": "dft", "known_error": "On compounds of Ce, Yb and the actinides in our tests, it told rightly whether a magnet has a net moment or is an antiferromagnet in 29 of 41, and gave moments to 30 of 43 that have no magnetic order."}, "notes": ["The moments are spins alone, and a site's is that within a sphere whose radius is about 0.4 of its atom's shortest bond.", "The values with spin–orbit coupling rest on a further run, with no atom moved and the spins started along c. All the others leave it out.", "One compound that might be among its lowest competing phases, Ra₄Am₃F₁₇ (structure by analogy, space group P1, with 48 atoms in its primitive cell), went uncalculated, so the energy above the hull may be too low.", "Nearly all the compounds of Am and Ra from which the hull is built are copies of like elements' compounds, so a missing competing phase is likelier than usual.", "A partly filled 5f shell has several states in r²SCAN, and a calculation can end in one that is up to 0.1 eV per atom above the lowest, with another gap and another ranking of the magnetic orders. In our tests against measurement, r²SCAN bound trivalent americium too weakly, by about 0.8 eV for each Am atom, and tetravalent by 0.4. So it can make americium divalent where it really isn't.", "The moments on americium are the spins alone, without the orbital moment. In trivalent americium, the usual kind, the orbital moment cancels the spin, so americium may really have no moment.", "r²SCAN puts the filled 5f levels of americium too high and the empty ones too low, so the real gap may be much wider than r²SCAN's, as it was by 1.5 to 2 eV in our tests of three dioxides.", "With spin–orbit coupling a gap in r²SCAN is usually too narrow, so it needn't be nearer the real one than the gap without."], "caution": "Some of these results are doubtful; see the notes after them.", "values": {"magnetic_order": "antiferromagnetic", "kind_of_order_is_decided_in_this_method": true, "net_moment_μB_per_formula_unit": 0.0, "site_moments_μB": {"Am": [5.46, -5.46]}, "with_spin_orbit": {"sizes_of_spin_moments_μB": {"Am": 5.29}}, "without_it_on_the_same_k_points": {"sizes_of_spin_moments_μB": {"Am": 5.46}}, "list_of_orders": [{"order": "the ground state's order (spins opposed in all of the Am–Am pairs at 3.94 Å, none at 4.57 Å and all at 7.02 Å)", "energy_meV_per_magnetic_atom": -1.6}, {"order": "spins opposed in all of the Am–Am pairs at 3.94 Å, none at 4.57 Å and none at 7.02 Å", "energy_meV_per_magnetic_atom": -1.6}, {"order": "spins opposed in half of the Am–Am pairs at 3.94 Å, none at 4.57 Å and half at 7.02 Å", "energy_meV_per_magnetic_atom": -0.8}, {"order": "spins opposed in all of the Am–Am pairs at 3.94 Å, all at 4.57 Å and half at 7.02 Å", "energy_meV_per_magnetic_atom": -0.7}, {"order": "parallel spins", "energy_meV_per_magnetic_atom": 0}]}, "structure": {"cell": {"a": 4.569, "b": 16.84, "c": 6.131, "beta": 92.67}, "sites": [["Ra", "4e", 0, 0.174, 0.25], ["Am", "4e", 0, 0.4266, 0.25], ["F", "4e", 0, 0.8836, 0.25], ["F", "8f", 0.0149, 0.3146, 0.012], ["F", "8f", 0.2215, 0.4623, 0.5963]], "relaxed_in": "r²SCAN", "starting_structure": "a guess, made by putting other elements into another crystal's structure, with its cell estimated from like compounds, by learned potentials and a fit to DFT's volumes"}, "ground_state": {"method": "r²SCAN", "program": "dft", "energy_above_hull_meV_per_atom": 0}, "notes_on_the_results": {"notes": ["By their coarse meshes of k-points, the list's energies can be several meV off.", "Spins are opposed in all of the Am–Am pairs at 3.94 Å and in none at 4.57 Å. The spins form alternating (001) layers, 3.1 Å apart. The pairs that F bridges at over 140° are Am–F–Am at 4.57 Å (145°), all parallel.", "This is the lowest state found from nine collinear starts. The list's distances and energies, per Am, are from rougher runs with fewer k-points, on the structure relaxed from parallel spins. With the full k-points, and relaxed only where that promised a gain, this state lies 1.6 meV per Am below parallel spins. Relaxing this order promised next to no gain, so its structure is the one to which the parallel start relaxed. The list leaves out further states, from 0.0 up."]}}